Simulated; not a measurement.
{"formula": "BaMnSe3", "space_group": "C2/c", "property": "refractive index and optical absorption", "method": {"name": "r²SCAN+rVV10 by independent particles, moved to HSE06's gap, without excitons, local fields, phonons or spin–orbit coupling", "program": "dft", "known_error": "We have no test on magnets, and in our tests on 54 other crystals with direct gaps over 1.2 eV, it missed the refractive index measured below the gap by 3% on average."}, "notes": ["In a magnet one shift for all transitions is crude, and those within an ion's own shell, which colour many such crystals, are missing.", "HSE06 can hold up moments and open a false gap in a compound that is really a metal, as many with one d electron or a mixed valence are.", "The onsets share the error of HSE06's gap. In our tests on 44 magnetic insulators of 3d metals, HSE06 missed the measured gap, mostly an edge of absorption, by 0.7 eV on average, and was usually too wide.", "The remaining notes are on the crystal's structure and ground state.", "r²SCAN+rVV10 can choose the wrong magnetic order, or give one to a crystal that really has none."], "caution": "The crystal's structure or ground state is in some doubt; see the notes after the results.", "values": {"refractive_index_at_long_wavelengths": 4.4, "electronic_permittivity": 19.3, "refractive_index_at_589_nm": 3.05, "refractive_index_at_589_nm_by_polarisation": {"at 20° from c": 3.37, "along b": 2.84, "at 27° from a": 2.99}, "birefringence_at_long_wavelengths": 1.055, "birefringence_at_589_nm": 0.535, "abbe_number": null, "onset_of_direct_absorption_at_1_per_μm_eV": 0.23, "onset_above_band_gap_eV": 0.05, "onset_of_direct_absorption_at_10_per_μm_eV": 0.98, "direct_absorption_at_589_nm_per_μm": 48, "efficiency_of_an_ideal_solar_cell_0.5_μm_thick_by_direct_absorption_percent": 1.0}, "structure": {"cell": {"a": 6.94, "b": 11.936, "c": 6.115, "beta": 97.02}, "sites": [["Ba", "4e", 0, 0.3296, 0.25], ["Mn", "4a", 0, 0, 0], ["Se", "4e", 0, 0.8345, 0.25], ["Se", "8f", 0.2476, 0.0797, 0.2839]], "relaxed_in": "r²SCAN+rVV10", "starting_structure": "a calculated one from the Open Quantum Materials Database"}, "ground_state": {"method": "r²SCAN+rVV10", "program": "dft", "energy_above_hull_meV_per_atom": 26, "magnetic_order": "antiferromagnetic"}, "notes_on_the_results": {"notes": ["Every transition is moved up by 0.06 eV, which makes the least direct gap 0.22 eV, as in HSE06. The band gap in HSE06 is 0.18 eV, and without phonons nothing is absorbed between the two.", "The transition across r²SCAN+rVV10's least direct gap is weak: its Kane energy 2|p|²/m is 0.09 eV, as a mean over polarisations. The first transition at that point whose mean Kane energy is 1 eV or more lies 2.35 eV higher.", "Some polarisation reaches 1 per μm at 0.22 eV, and at 0.40 eV all of them do, a spread of 0.18 eV. The first polarisation lies at 25° from c and the last along b, 90° apart.", "Up to 7 eV, the mean ε₂, smoothed by 0.1 eV, has peaks of 7.8 at 0.5 eV, 14 at 2.0 eV and 6.6 at 5.1 eV.", "Light of 589 nm lies above the direct gap, so the index there is the real part of a complex one, which we haven't tested and which can change fast with the wavelength. The mean index doesn't rise from 656 nm to 486, where it is 3.71 and 2.49, so it has no Abbe number.", "Sunlight (AM1.5G) offers 69.0 mA/cm² above the band gap of 0.18 eV, of which a film 500 nm thick on a mirror, with no reflection at its front, absorbs 68.7. With only the radiative loss of a perfect absorber with that gap, a film's efficiency would be 1.0%.", "The remaining notes are on the crystal's structure and ground state.", "Calculated moments can open a gap as narrow as this crystal's in one that is really a metal, as r²SCAN's do in TaSe₂, though a real gap may also be wider."]}, "run_times": {"this_property": ["HSE06 single point with band energies, 6 runs (20 atoms, 18 k-points, spin-polarised): from 53 s (bands at 5 k-points) to 70 s (bands at 10 k-points) on 32 vCPUs (AMD EPYC), summing to 6.0 min.", "PBEsol+U single point, 6 runs (20 atoms, 6 k-points, spin-polarised): 12 to 15 s each on 4 vCPUs (AMD EPYC), summing to 83 s.", "PBEsol+U search for the lowest filling of the orbitals (20 atoms, 6 k-points, spin-polarised, light settings): 33 s on 4 vCPUs (AMD EPYC).", "r²SCAN+rVV10 single point with independent-particle optics (20 atoms, 80 k-points, 40-point k-mesh for the optics, 278 bands, k·p interpolation between the k-points, spin-polarised): 2.1 min on 16 vCPUs (AMD EPYC).", "r²SCAN+rVV10 single point with independent-particle optics (20 atoms, 80 k-points, 1 k-point for the optics, 66 empty bands, spin-polarised): 66 s on 16 vCPUs (AMD EPYC).", "Together these used 4.2 vCPU-hours."]}}